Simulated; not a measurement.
{"material": "amorphous Ga₀.₈Hf₀.₂O₁.₆ on monolayer WSe₂", "family": "amorphous insulators on monolayer channels", "design": {"channel": "WSe2", "host": "Ga", "guest": "Hf", "share": 0.2, "nitrogen": 0}, "what": "one cell of amorphous Ga₀.₈Hf₀.₂O₁.₆", "formula": "Ga36Hf9O72", "method": "Quenched from the melt with the learned potential PET-MAD, which also gave the vibrations, and relaxed with its cell in r²SCAN (our DFT code). The gap with vibrations is from one snapshot, so its difference from the gap at rest is noisy. A gap is at Γ. It passes over one filled level for every 20 anions, and up to as many empty ones that are spread over fewer than ten atoms. The optical permittivity is from r²SCAN in VASP.", "check_against_measurements": {"summary": "This method failed its check, against 20 barriers for holes by photoemission on MoS₂ and WS₂ of one or more layers. A change of insulator was 1.31 eV off (root mean square), where 0.5 was allowed and predicting no change gives 1.28. The values were 1.0 eV off, and the worst, one each of TiO₂ and ZnO, 2.5 eV. Three changes of channel on silica were 0.95 eV off, against 0.57. Six conduction edges by internal photoemission were from 0.4 eV too low to 1.4 eV too high. These figures are from before hydrogen was tethered to the anions in the melt. The channel's gap, which the barrier for electrons subtracts, is unchecked, as are the density, the permittivity and the bonds.", "properties": {}}, "caveats": ["By our own rule, a cell is partly crystallised if its cations' strongest Bragg peak is over half a perfect crystal's. Glassy ones have 0.15 to 0.4 of it, and some lie between.", "The hybrid's gaps of these glasses can miss those of real films by about 2 eV either way. Silica's is 9.9 eV against a measured 8.9 (Afanas'ev and Stesmans, 2000)."], "quench_ps": 14.7, "partly_crystallised": false, "density_g_cm3": 5.724, "optical_permittivity_zz": 3.401, "gap_ev": {"r2scan": 3.192, "hse06": 4.317, "dielectric_dependent_pbe0": 5.498, "dielectric_dependent_pbe0_with_vibrations": 5.198}, "cations": {"Ga": {"anions_around": 4.528, "median_bond_angstrom": 1.884}, "Hf": {"anions_around": 6.333, "median_bond_angstrom": 2.104}}, "largest_force_left_ev_angstrom": 0.032, "structure_from_learned_potential": {"lattice_angstrom": [[11.53, 0.0, 0.0], [0.0, 11.53, 0.0], [0.0, 0.0, 11.53]], "sites_fractional": [["Ga", 0.0086, 0.114, 0.3952], ["O", 0.7968, 0.4807, 0.585], ["Ga", 0.1426, 0.424, 0.9169], ["O", 0.5526, 0.4624, 0.3915], ["O", 0.9175, 0.7058, 0.0285], ["O", 0.3152, 0.7001, 0.4544], ["O", 0.4066, 0.7199, 0.0846], ["Ga", 0.7828, 0.2571, 0.1079], ["O", 0.6998, 0.4194, 0.8273], ["Ga", 0.6404, 0.4552, 0.9752], ["O", 0.937, 0.0713, 0.7787], ["O", 0.9171, 0.4015, 0.4033], ["O", 0.8613, 0.2759, 0.7026], ["O", 0.5112, 0.1494, 0.5965], ["Ga", 0.3963, 0.847, 0.1767], ["O", 0.1238, 0.6141, 0.8029], ["O", 0.563, 0.0323, 0.9977], ["O", 0.8713, 0.0479, 0.3436], ["O", 0.2749, 0.4116, 0.3803], ["O", 0.6193, 0.1847, 0.8143], ["O", 0.3665, 0.0576, 0.4319], ["O", 0.7786, 0.8178, 0.6152], ["O", 0.864, 0.808, 0.2224], ["O", 0.8412, 0.9611, 0.9982], ["O", 0.1413, 0.0651, 0.684], ["Ga", 0.8502, 0.3247, 0.5473], ["Hf", 0.5529, 0.6355, 0.3418], ["O", 0.1136, 0.7203, 0.2862], ["Ga", 0.7453, 0.5344, 0.7236], ["Ga", 0.9352, 0.0839, 0.944], ["Hf", 0.04, 0.2212, 0.6855], ["O", 0.2036, 0.556, 0.1695], ["Ga", 0.3538, 0.8717, 0.7357], ["O", 0.5139, 0.8805, 0.6336], ["O", 0.7232, 0.2542, 0.4699], ["O", 0.6335, 0.3079, 0.0362], ["Ga", 0.8801, 0.4386, 0.2514], ["Ga", 0.1186, 0.8791, 0.329], ["O", 0.9682, 0.8507, 0.741], ["O", 0.2487, 0.1608, 0.198], ["O", 0.3962, 0.7333, 0.8233], ["Ga", 0.7596, 0.2672, 0.8176], ["Ga", 0.2288, 0.0594, 0.545], ["O", 0.691, 0.8981, 0.1471], ["Ga", 0.418, 0.3955, 0.3113], ["O", 0.645, 0.7671, 0.9701], ["O", 0.0827, 0.0001, 0.9381], ["O", 0.1369, 0.0225, 0.4113], ["Ga", 0.5598, 0.1905, 0.9627], ["O", 0.9483, 0.5764, 0.2123], ["Ga", 0.3174, 0.0495, 0.2785], ["O", 0.0633, 0.2423, 0.311], ["O", 0.4034, 0.57, 0.2707], ["Ga", 0.3109, 0.2598, 0.0926], ["Ga", 0.9441, 0.5326, 0.51], ["Ga", 0.647, 0.3375, 0.3584], ["Ga", 0.0684, 0.6252, 0.1001], ["Ga", 0.2352, 0.6937, 0.8801], ["Ga", 0.001, 0.6898, 0.7497], ["O", 0.9324, 0.1666, 0.5247], ["O", 0.1559, 0.7428, 0.0207], ["Ga", 0.5051, 0.1376, 0.4435], ["Ga", 0.0583, 0.2441, 0.1461], ["Ga", 0.6147, 0.0203, 0.2227], ["O", 0.7359, 0.0422, 0.6133], ["O", 0.9858, 0.844, 0.4213], ["O", 0.5553, 0.714, 0.4975], ["O", 0.2982, 0.9128, 0.5862], ["O", 0.7331, 0.3722, 0.2324], ["O", 0.9697, 0.1181, 0.104], ["O", 0.6966, 0.941, 0.8062], ["O", 0.8552, 0.6472, 0.4239], ["O", 0.0974, 0.5291, 0.4324], ["O", 0.0276, 0.5032, 0.9944], ["O", 0.3982, 0.1849, 0.9794], ["O", 0.8709, 0.6017, 0.7984], ["O", 0.0576, 0.9302, 0.1854], ["Ga", 0.3986, 0.0203, 0.9663], ["O", 0.8301, 0.2145, 0.9502], ["Hf", 0.4107, 0.8357, 0.4661], ["Hf", 0.7571, 0.7216, 0.1095], ["Hf", 0.5772, 0.0445, 0.7077], ["O", 0.3989, 0.3823, 0.1473], ["O", 0.5124, 0.5455, 0.9667], ["Hf", 0.1178, 0.3506, 0.4396], ["Hf", 0.3627, 0.5546, 0.0869], ["O", 0.2832, 0.8892, 0.2979], ["O", 0.5054, 0.2537, 0.3334], ["O", 0.7342, 0.1164, 0.169], ["O", 0.4579, 0.0063, 0.2007], ["O", 0.6765, 0.6367, 0.232], ["O", 0.4879, 0.8004, 0.3069], ["O", 0.6268, 0.0434, 0.3857], ["O", 0.7566, 0.5451, 0.0312], ["O", 0.2111, 0.8461, 0.8065], ["Ga", 0.6847, 0.9278, 0.9678], ["Ga", 0.537, 0.6825, 0.8829], ["O", 0.0193, 0.3769, 0.5862], ["O", 0.1759, 0.2208, 0.5425], ["Hf", 0.2294, 0.5951, 0.3443], ["O", 0.9241, 0.3362, 0.137], ["Ga", 0.6284, 0.7647, 0.6295], ["O", 0.2703, 0.5251, 0.9417], ["Ga", 0.9505, 0.708, 0.3105], ["Ga", 0.8327, 0.951, 0.7182], ["Ga", 0.7687, 0.0951, 0.4647], ["Ga", 0.1414, 0.9014, 0.0495], ["O", 0.4251, 0.9975, 0.8099], ["O", 0.1041, 0.313, 0.8114], ["O", 0.3023, 0.9361, 0.0565], ["O", 0.1667, 0.312, 0.0469], ["Ga", 0.8918, 0.5687, 0.9508], ["Hf", 0.8727, 0.979, 0.1761], ["O", 0.626, 0.6477, 0.7415], ["Ga", 0.0895, 0.9518, 0.7839], ["Ga", 0.8983, 0.7686, 0.5264], ["O", 0.9917, 0.6605, 0.5968]]}, "structure_after_r2scan": {"lattice_angstrom": [[11.308, -0.061, 0.077], [-0.061, 11.502, -0.008], [0.077, -0.008, 11.752]], "sites_fractional": [["Ga", 0.0078, 0.1137, 0.3947], ["O", 0.7947, 0.4791, 0.5889], ["Ga", 0.1439, 0.4193, 0.9205], ["O", 0.5537, 0.4648, 0.3898], ["O", 0.9214, 0.7058, 0.0296], ["O", 0.3155, 0.7013, 0.4497], ["O", 0.4099, 0.7218, 0.0889], ["Ga", 0.7852, 0.2576, 0.1095], ["O", 0.7037, 0.4193, 0.8311], ["Ga", 0.6409, 0.4538, 0.9761], ["O", 0.9389, 0.0729, 0.7814], ["O", 0.9135, 0.4003, 0.4052], ["O", 0.8601, 0.2722, 0.702], ["O", 0.508, 0.1456, 0.597], ["Ga", 0.3986, 0.8506, 0.1775], ["O", 0.1226, 0.6158, 0.8004], ["O", 0.5614, 0.0286, 0.9944], ["O", 0.8697, 0.0484, 0.3408], ["O", 0.2739, 0.4126, 0.3771], ["O", 0.6198, 0.1852, 0.816], ["O", 0.3654, 0.0586, 0.4303], ["O", 0.7771, 0.817, 0.6167], ["O", 0.8615, 0.8072, 0.2218], ["O", 0.8424, 0.9605, 0.9993], ["O", 0.143, 0.0665, 0.6825], ["Ga", 0.8478, 0.323, 0.5505], ["Hf", 0.5531, 0.6386, 0.342], ["O", 0.1117, 0.7202, 0.2882], ["Ga", 0.7448, 0.534, 0.7258], ["Ga", 0.9381, 0.0839, 0.9448], ["Hf", 0.042, 0.2226, 0.686], ["O", 0.2009, 0.5558, 0.1696], ["Ga", 0.3557, 0.871, 0.7322], ["O", 0.5112, 0.8784, 0.6389], ["O", 0.7186, 0.2532, 0.4725], ["O", 0.6351, 0.3067, 0.0372], ["Ga", 0.8827, 0.4354, 0.2539], ["Ga", 0.1165, 0.8794, 0.3267], ["O", 0.9687, 0.8531, 0.739], ["O", 0.2463, 0.1622, 0.1957], ["O", 0.3971, 0.7348, 0.827], ["Ga", 0.7638, 0.2673, 0.8219], ["Ga", 0.2288, 0.0589, 0.5435], ["O", 0.6881, 0.8974, 0.1462], ["Ga", 0.4197, 0.3973, 0.3092], ["O", 0.6482, 0.7652, 0.9682], ["O", 0.0856, 0.9984, 0.9372], ["O", 0.1372, 0.0225, 0.41], ["Ga", 0.5633, 0.1871, 0.9643], ["O", 0.9453, 0.5759, 0.2127], ["Ga", 0.3148, 0.053, 0.2801], ["O", 0.0648, 0.2423, 0.3131], ["O", 0.4041, 0.5715, 0.2684], ["Ga", 0.3159, 0.2604, 0.0923], ["Ga", 0.9412, 0.5328, 0.5094], ["Ga", 0.6482, 0.3383, 0.3609], ["Ga", 0.0662, 0.6228, 0.0983], ["Ga", 0.2347, 0.6932, 0.8796], ["Ga", 0.0022, 0.6928, 0.7444], ["O", 0.9302, 0.1649, 0.5231], ["O", 0.1583, 0.741, 0.0198], ["Ga", 0.5061, 0.1394, 0.4463], ["Ga", 0.0655, 0.2391, 0.1504], ["Ga", 0.6153, 0.0187, 0.2272], ["O", 0.7362, 0.0412, 0.6135], ["O", 0.9802, 0.8459, 0.418], ["O", 0.5566, 0.7191, 0.4956], ["O", 0.2973, 0.9122, 0.5838], ["O", 0.7331, 0.369, 0.2337], ["O", 0.9738, 0.116, 0.1028], ["O", 0.6958, 0.9426, 0.8068], ["O", 0.8503, 0.646, 0.425], ["O", 0.0958, 0.5296, 0.4331], ["O", 0.0257, 0.5004, 0.9933], ["O", 0.399, 0.1844, 0.979], ["O", 0.8685, 0.6079, 0.799], ["O", 0.0586, 0.9293, 0.1842], ["Ga", 0.3957, 0.0196, 0.9615], ["O", 0.8336, 0.2154, 0.9522], ["Hf", 0.4118, 0.838, 0.4649], ["Hf", 0.7566, 0.7208, 0.1085], ["Hf", 0.5768, 0.0471, 0.7096], ["O", 0.4023, 0.3844, 0.1481], ["O", 0.5122, 0.5448, 0.9661], ["Hf", 0.1164, 0.3504, 0.4406], ["Hf", 0.363, 0.5568, 0.0872], ["O", 0.2825, 0.8913, 0.2953], ["O", 0.5039, 0.2541, 0.3364], ["O", 0.7344, 0.1161, 0.1683], ["O", 0.4572, 0.0117, 0.2019], ["O", 0.6747, 0.6352, 0.2296], ["O", 0.4903, 0.8043, 0.3068], ["O", 0.6261, 0.042, 0.3877], ["O", 0.7578, 0.5452, 0.0311], ["O", 0.2107, 0.8456, 0.803], ["Ga", 0.6851, 0.9262, 0.966], ["Ga", 0.5382, 0.6812, 0.8825], ["O", 0.0179, 0.377, 0.5865], ["O", 0.1761, 0.2209, 0.5409], ["Hf", 0.2278, 0.5962, 0.3418], ["O", 0.93, 0.3328, 0.1426], ["Ga", 0.625, 0.7618, 0.6303], ["O", 0.2696, 0.527, 0.9439], ["Ga", 0.945, 0.7072, 0.3098], ["Ga", 0.8329, 0.9511, 0.7175], ["Ga", 0.7689, 0.0937, 0.4662], ["Ga", 0.141, 0.8994, 0.0482], ["O", 0.4209, 0.0007, 0.8078], ["O", 0.1055, 0.3123, 0.8117], ["O", 0.3036, 0.9355, 0.0564], ["O", 0.1702, 0.3107, 0.046], ["Ga", 0.8934, 0.5719, 0.9466], ["Hf", 0.8728, 0.9796, 0.1751], ["O", 0.6225, 0.6452, 0.7406], ["Ga", 0.0914, 0.9544, 0.7841], ["Ga", 0.8958, 0.7685, 0.5245], ["O", 0.9896, 0.6616, 0.595]]}, "run_times": ["r²SCAN and HSE06 on the channel in our DFT code, 2 runs (3 to 12 atoms): 24 to 45 s each on 16 vCPUs (AMD EPYC, Intel Xeon).", "melt, quench and vibrations of the glass with PET-MAD, 6 runs (117 atoms): 2,492 to 3,789 s each on 4 vCPUs (AMD EPYC).", "r²SCAN relaxation of the glass in our DFT code, 6 runs (117 atoms): 137 to 521 s each on 16 vCPUs (AMD EPYC, Intel Xeon).", "levels of the glass in our DFT code, once with HSE06 and twice with dielectric-dependent PBE0, 6 runs (117 atoms): 489 to 868 s each on 16 vCPUs (AMD EPYC).", "melt and quench of the film with PET-MAD, 16 runs (155 atoms): 986 to 3,348 s each on 4 vCPUs (AMD EPYC, Intel Xeon).", "relaxation of the sheet on the film with PET-MAD and D3, 16 runs (191 atoms): 462 to 905 s each on 4 vCPUs (AMD EPYC, Intel Xeon).", "r²SCAN+rVV10 relaxation of the stack in our DFT code, 16 runs (191 atoms): 114 to 314 s each on 16 vCPUs (AMD EPYC, Intel Xeon)."]}